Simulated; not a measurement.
{"material": "P4/mmm FePt(001) on P-6m2 NbN(10-12)", "family": "joints between two conductors", "design": {"substrate": "NbN P-6m2", "film": "FePt", "fit": 1}, "method": "One abrupt interface between two stoichiometric slabs in vacuum, at 0 K, with the film strained to the substrate. Indices are on the axes of each space group's standard setting. Each crystal was relaxed beforehand in r²SCAN+rVV10 in VASP. The learned potential PET-MAD ranked its faces and endings, and with D3 chose the arrangement, and but for magnetic metals and some other magnets set the film's thinning and inner displacements and each slab's far face, which DFT holds as they are. r²SCAN+rVV10 in our DFT code (PAW, 480 eV, dipole correction) relaxed up to 6 Å on each side of the interface, and the same atoms of each slab alone, for up to three pairs of endings. The values are those of the pair with the highest work of separation less the cost of its two cuts, which is the potential's less what the bare slabs gain in DFT.", "check_against_measurements": {"summary": "The works were compared with published values for 30 pairs. The 6 pairs of solid elements, whose values rest on estimated surface energies, were 0.27 J/m² off (root mean square), but the 24 of a metal on a carbide, nitride or boride, mostly measured as liquid drops and then raised by 28% (the median by which the solid metals' calculated surface energies exceed their liquids' measured surface tensions), were 1.3 J/m² too high on average, and their differences hardly beat predicting none (1.15 against 1.26 J/m²). The work functions of 41 faces, nearly all of elements, were 0.31 eV off, and 0.11 eV too low on average. Works between other compounds, and the distance, are unchecked. About a fifth of the library was added after this comparison: most of its magnets, ordered alloys and semimetals, every crystal of over 24 atoms, and those with Pr, Nd or a noble gas.", "properties": {"work of separation": {"bar": "missed, with an error in a change of 1.18 J/m², against a bar of 0.45 and 1.44 for predicting no change", "least_change_taken_as_resolved": "1.45 J/m²"}, "contact potential": {"bar": "missed, with an error in a change of 0.41 eV, against a bar of 0.30 and 0.82 for predicting no change", "least_change_taken_as_resolved": "0.45 eV"}}}, "warnings": ["Nothing tests how far the two crystals would react in time, or whether this interface could be grown. Other faces, endings or oxygen contents can give very different values."], "substrate": {"formula": "NbN", "space_group": "P-6m2", "lattice_lengths_A": [2.948, 2.948, 2.873], "face": "(10-12)", "cells_in_the_ending": 1, "outer_planes_before_relaxing": "Nb, N at 0.8 Å, Nb at 1.3 Å, N at 2.1 Å", "on_the_relaxed_bare_face": "each element's outermost atom lies at a depth of 0.0 Å for Nb and 0.8 Å for N", "bare_work_function_eV": 4.03}, "film": {"formula": "FePt", "space_group": "P4/mmm", "lattice_lengths_A": [2.727, 2.727, 3.709], "face": "(001)", "cells_in_the_ending": 1, "outer_planes_before_relaxing": "Pt, Fe at 1.9 Å", "on_the_relaxed_bare_face": "each element's outermost atom lies at a depth of 0.0 Å for Pt and 1.9 Å for Fe", "note": "The lattice lengths are the unstrained crystal's, and the bare levels the strained film's.", "bare_work_function_eV": 5.13}, "fit": "5 cells of FePt(001) on 2 of NbN(10-12), with [2-10] along [10-1-1], in 34.5 Å² and 80 atoms; the film is strained by −3.3% and −3.9% in the plane and +4.0% along its normal", "values": {"work_of_separation_J_per_m2": 4.53, "shortest_distance_across_A": 2.57, "contact_potential_eV": 1.1}, "standard_errors": {}, "definitions": {"work_of_separation_J_per_m2": "The energy to part the interface into two relaxed slabs, with the film still strained.", "shortest_distance_across_A": "The shortest distance between an atom of the substrate and one of the film.", "contact_potential_eV": "The film's work function less the substrate's, on the bare faces that join."}, "search": ["the learned potential PET-MAD, with D3's dispersion, relaxed 32 placings of 4 pairs of endings, and has a work of separation of 4.38 J/m² for this one", "NbN ends, before relaxing and in one cell of its face, in Nb, N at 0.8 Å, Nb at 1.3 Å, N at 2.1 Å", "FePt ends, before relaxing and in one cell of its face, in Pt, Fe at 1.9 Å", "the potential has no spin, and was given Cr in place of Fe", "in the search, ferromagnetic FePt kept its bulk's structure throughout"], "other_endings": ["in the same DFT with FePt ending in Fe, Pt at 1.9 Å, which ranks 0.58 J/m² behind: contact potential +0.65 eV and work of separation 4.02 J/m², with a bare work function of 4.69 eV for FePt and Fe–Nb nearest across (its joined cell's furthest atom, of Nb, moved 0.33 Å)", "in the same DFT with NbN ending in N, Nb at 0.4 Å, N at 1.3 Å, Nb at 1.7 Å and FePt ending in Fe, Pt at 1.9 Å, which ranks 0.78 J/m² behind: contact potential +0.57 eV and work of separation 4.02 J/m², with a bare work function of 4.12 eV for NbN, a bare work function of 4.69 eV for FePt and Fe–N nearest across (its joined cell's furthest atom, of N, moved 0.32 Å)"], "bonding": "shortest distance across 2.57 Å (Pt–Nb, the film's atom first); contacts within 1.17 times their covalent radii and 0.7 Å of both atoms' shortest: Pt–Nb 34.7 per nm² at 2.57–3.31 Å", "structure": {"cell_A": [[0.0, 5.859, 0.0], [-5.896, 0.0, 0.0], [0.0, 0.0, 40.96]], "symbols": "N Nb N Nb N Nb N Nb N Nb N Nb N Nb N Nb N Nb N Nb N Nb N Nb N Nb N Nb N Nb N Nb N Nb N Nb N Nb N Nb Fe Pt Fe Pt Fe Pt Fe Pt Fe Pt Fe Pt Fe Pt Fe Pt Fe Pt Fe Pt Fe Pt Fe Pt Fe Pt Fe Pt Fe Pt Fe Pt Fe Pt Fe Pt Fe Pt Fe Pt", "substrate_atoms": 40, "positions_from_the_learned_potential_A": [[-5.9, 4.33, 6.74], [-1.47, 3.32, 7.47], [-1.47, 1.23, 7.97], [-2.94, 5.67, 8.57], [-5.89, 3.44, 9.2], [-1.47, 1.98, 9.97], [-1.47, 5.67, 10.33], [-2.95, 4.24, 11.18], [-5.9, 2.03, 11.64], [-1.47, 0.59, 12.45], [-1.47, 4.26, 12.86], [-2.95, 2.83, 13.69], [-0.0, 0.62, 14.11], [-1.48, 5.03, 14.98], [-1.47, 2.89, 15.36], [-2.95, 1.44, 16.15], [-0.0, 5.06, 16.64], [-1.49, 3.61, 17.58], [-1.45, 1.48, 17.7], [-2.98, 0.31, 18.63], [-2.95, 4.33, 6.74], [-4.42, 3.32, 7.47], [-4.42, 1.23, 7.97], [-5.89, 5.67, 8.57], [-2.95, 3.44, 9.2], [-4.42, 1.98, 9.97], [-4.42, 5.67, 10.33], [-5.9, 4.24, 11.18], [-2.95, 2.03, 11.64], [-4.42, 0.59, 12.45], [-4.42, 4.26, 12.86], [-5.9, 2.83, 13.69], [-2.95, 0.62, 14.11], [-4.42, 5.03, 14.99], [-4.42, 2.89, 15.36], [-0.0, 1.43, 16.17], [-2.95, 5.08, 16.67], [-4.41, 3.61, 17.61], [-4.45, 1.48, 17.69], [-0.02, 0.07, 18.64], [-0.93, 1.98, 34.22], [-5.06, 1.39, 32.29], [-0.93, 1.98, 30.36], [-5.06, 1.39, 28.43], [-0.93, 1.98, 26.5], [-5.06, 1.39, 24.57], [-0.93, 1.98, 22.65], [-5.06, 1.39, 20.72], [-4.47, 3.15, 34.22], [-2.7, 2.56, 32.29], [-4.47, 3.15, 30.36], [-2.7, 2.56, 28.43], [-4.47, 3.15, 26.5], [-2.7, 2.56, 24.57], [-4.47, 3.15, 22.65], [-2.7, 2.56, 20.72], [-5.65, 5.49, 34.22], [-3.88, 4.91, 32.29], [-5.65, 5.49, 30.36], [-3.88, 4.91, 28.43], [-5.65, 5.49, 26.5], [-3.88, 4.91, 24.57], [-5.65, 5.49, 22.65], [-3.88, 4.91, 20.72], [-3.29, 0.81, 34.22], [-1.52, 0.22, 32.29], [-3.29, 0.81, 30.36], [-1.52, 0.22, 28.43], [-3.29, 0.81, 26.5], [-1.52, 0.22, 24.57], [-3.29, 0.81, 22.65], [-1.52, 0.22, 20.72], [-2.11, 4.32, 34.22], [-0.34, 3.74, 32.29], [-2.11, 4.32, 30.36], [-0.34, 3.74, 28.43], [-2.11, 4.32, 26.5], [-0.34, 3.74, 24.57], [-2.11, 4.32, 22.65], [-0.34, 3.74, 20.72]], "relaxed_positions_A": [[-5.9, 4.33, 6.74], [-1.47, 3.32, 7.47], [-1.47, 1.23, 7.97], [-2.94, 5.67, 8.57], [-5.89, 3.44, 9.2], [-1.47, 1.98, 9.97], [-1.47, 5.67, 10.33], [-2.95, 4.24, 11.18], [-5.9, 2.03, 11.64], [-1.47, 0.59, 12.45], [-1.47, 4.26, 12.86], [-2.95, 2.83, 13.68], [-0.0, 0.62, 14.12], [-1.48, 5.04, 14.98], [-1.48, 2.9, 15.35], [-2.96, 1.45, 16.14], [-0.0, 5.09, 16.67], [-1.51, 3.62, 17.58], [-1.46, 1.49, 17.66], [-2.99, 0.46, 18.71], [-2.95, 4.33, 6.74], [-4.42, 3.32, 7.47], [-4.42, 1.23, 7.97], [-5.89, 5.67, 8.57], [-2.95, 3.44, 9.2], [-4.42, 1.98, 9.97], [-4.42, 5.67, 10.33], [-5.9, 4.24, 11.18], [-2.95, 2.03, 11.64], [-4.42, 0.59, 12.45], [-4.42, 4.26, 12.86], [-5.9, 2.83, 13.69], [-2.95, 0.62, 14.12], [-4.43, 5.04, 14.98], [-4.43, 2.9, 15.35], [-0.01, 1.45, 16.15], [-2.96, 5.11, 16.69], [-4.42, 3.64, 17.6], [-4.45, 1.52, 17.66], [-0.03, 0.18, 18.65], [-0.86, 1.92, 34.11], [-4.98, 1.34, 32.19], [-0.86, 1.92, 30.26], [-4.98, 1.34, 28.33], [-0.86, 1.92, 26.4], [-4.99, 1.34, 24.47], [-0.89, 2.01, 22.52], [-4.98, 1.38, 20.76], [-4.39, 3.1, 34.11], [-2.63, 2.51, 32.19], [-4.39, 3.1, 30.26], [-2.63, 2.51, 28.33], [-4.39, 3.1, 26.4], [-2.62, 2.5, 24.49], [-4.38, 3.11, 22.57], [-2.59, 2.51, 20.51], [-5.57, 5.44, 34.11], [-3.8, 4.85, 32.19], [-5.57, 5.44, 30.26], [-3.8, 4.85, 28.33], [-5.57, 5.44, 26.4], [-3.8, 4.85, 24.5], [-5.48, 5.38, 22.55], [-3.85, 4.76, 20.56], [-3.21, 0.75, 34.11], [-1.45, 0.17, 32.19], [-3.21, 0.75, 30.26], [-1.45, 0.17, 28.33], [-3.21, 0.75, 26.4], [-1.44, 0.17, 24.44], [-3.24, 0.75, 22.57], [-1.44, 0.1, 20.87], [-2.04, 4.27, 34.11], [-0.27, 3.68, 32.19], [-2.04, 4.27, 30.26], [-0.27, 3.68, 28.33], [-2.04, 4.27, 26.4], [-0.27, 3.68, 24.46], [-2.05, 4.21, 22.56], [-0.28, 3.64, 19.97]], "largest_force_eV_per_A": 0.067}, "run_times": ["structure search with the learned potential PET-MAD and D3 (80 atoms): 137 s on 16 vCPUs (Intel Xeon).", "r²SCAN+rVV10 relaxation of a slab in our DFT code, 8 runs (40 to 80 atoms): 95 to 3,947 s each on 16 vCPUs (Intel Xeon).", "r²SCAN+rVV10 single point of a slab in our DFT code, 7 runs (40 to 80 atoms): 30 to 2,344 s each on 16 vCPUs (AMD EPYC, Intel Xeon)."]}